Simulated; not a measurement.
{"material": "amorphous Al₆₇La₃₃ oxide", "nominal_atomic_percent": {"Al": 26.8, "La": 13.2, "O": 60.0}, "how_its_cells_were_made": "The learned potential PET-MAD-S 1.6 cooled 6 melts of about 100 atoms (starting temperature 3400 to 3700 K) at 74 to 81 K/ps, with its pressure corrected to DFT's, to 45% of their starting temperature, and then to 300 K in a few ps. VASP, in r²SCAN+rVV10 without spin, then relaxed each glass's atoms and volume at 0 K. Springs kept the hot anions from pairing. So fast a quench leaves more disorder than a real glass has, and the composition may really crystallise or unmix.", "cell": "Number 1 of 6. One cell's values scatter about the glass's.", "atoms_in_the_cell": {"Al": 27, "La": 13, "O": 60}, "structure": {"method": "A learned potential's quench, last relaxed in r²SCAN+rVV10 by our DFT code.", "cubic_cell_side_angstrom": 11.042, "positions_angstrom": {"Al": [[7.94, 11.0, 6.88], [10.56, 10.43, 2.53], [9.47, 2.56, 6.33], [9.07, 4.69, 0.81], [5.42, 9.04, 0.25], [4.16, 10.54, 8.8], [9.91, 5.23, 6.89], [2.18, 5.44, 2.83], [5.2, 6.95, 4.75], [5.53, 3.44, 1.98], [1.29, 5.43, 0.33], [4.66, 9.92, 5.84], [7.45, 6.62, 10.62], [4.38, 6.44, 1.74], [0.84, 8.72, 0.23], [10.41, 6.49, 9.67], [2.78, 4.74, 8.88], [2.58, 5.34, 5.79], [2.96, 10.69, 0.64], [4.21, 2.36, 7.99], [1.19, 0.12, 9.37], [5.68, 0.55, 1.66], [10.36, 9.29, 5.36], [4.91, 5.07, 10.22], [0.2, 6.63, 4.69], [3.57, 1.24, 3.48], [0.89, 2.84, 7.58]], "La": [[0.35, 3.01, 3.73], [8.44, 1.78, 2.19], [6.94, 8.41, 7.96], [1.79, 8.2, 7.7], [2.62, 8.59, 3.54], [8.78, 9.66, 10.97], [6.28, 2.0, 4.98], [8.28, 5.28, 3.92], [7.3, 9.24, 3.96], [6.04, 5.13, 7.27], [0.12, 2.48, 0.02], [7.41, 1.76, 9.65], [1.76, 0.32, 5.95]], "O": [[1.02, 6.78, 3.15], [8.88, 2.59, 4.67], [2.91, 9.35, 5.81], [0.15, 2.07, 6.06], [2.57, 2.13, 7.46], [1.63, 6.88, 5.72], [5.3, 3.01, 6.78], [6.84, 3.63, 3.11], [6.39, 7.24, 6.2], [8.16, 1.68, 7.12], [6.53, 5.46, 9.65], [1.23, 4.26, 1.77], [0.33, 9.93, 4.04], [9.02, 0.8, 10.89], [9.85, 7.69, 4.82], [3.84, 6.39, 3.42], [9.59, 3.98, 2.31], [1.91, 1.29, 3.81], [2.15, 9.29, 1.24], [3.77, 6.13, 9.35], [5.07, 4.91, 0.98], [8.0, 6.02, 1.1], [4.26, 5.84, 5.91], [6.47, 10.37, 0.69], [10.25, 3.66, 7.61], [6.43, 10.57, 6.02], [7.88, 10.43, 8.55], [8.86, 7.3, 9.79], [10.76, 1.14, 2.09], [10.59, 9.13, 1.3], [1.91, 0.75, 10.88], [4.3, 3.71, 9.18], [2.73, 6.12, 1.19], [0.4, 9.65, 9.83], [4.12, 9.96, 10.49], [8.55, 3.29, 10.96], [4.44, 2.68, 3.11], [1.67, 4.25, 10.08], [10.53, 5.12, 5.2], [6.05, 2.1, 0.89], [10.47, 5.17, 10.9], [6.51, 8.09, 10.34], [4.8, 9.38, 7.66], [8.19, 4.96, 6.49], [6.49, 0.5, 3.19], [4.19, 0.49, 5.0], [8.87, 10.12, 5.7], [6.59, 6.77, 3.65], [8.8, 10.37, 2.58], [10.66, 6.42, 7.95], [1.99, 4.59, 7.33], [4.95, 8.74, 4.51], [2.47, 10.54, 8.35], [0.3, 9.51, 6.77], [3.95, 0.22, 1.99], [5.01, 1.01, 8.76], [4.85, 8.06, 1.51], [2.14, 4.49, 4.34], [0.86, 7.11, 10.5], [0.38, 1.6, 8.86]]}}, "density": {"method": "The volume that VASP's r²SCAN+rVV10 gave after the learned potential's quench.", "known_error": "It was 4% from the measured density (root mean square) in 45 oxide glasses and dense films.", "g_per_cm3": 4.31}, "thermal_conductivity": {"method": "Calculated by the harmonic theory of Allen and Feldman, in r²SCAN+rVV10 without spin, by our plane-wave PAW DFT code. That relaxed the cell's atoms again at its volume, to 0.003 eV/Å, and found its force constants by perturbation theory, at 500 eV and Γ. They were interpolated to 4×4×4 wavevectors, with the long-ranged forces of the Born charges. A mode's diffusivity sums its couplings to the others by the heat flux, and we gave that sum's delta function a Gaussian's standard deviation of 1.2 meV, which is four spacings of the lower half of the modes. The modes have Bose–Einstein statistics, and the structure is frozen at every temperature. Anharmonicity, the long free paths of sound waves, any electrons' heat and a film's interfaces are left out.", "known_error": "It usually reads low, and it failed its check on films. For about 55 bulk oxide glasses at room temperature, it gave a median 0.8 of the measured value, and 0.65 to 1.1 for eight in ten. About a quarter of those were measured as diffusivities, which we multiplied by our own heat capacities. For 19 oxide and nitride films the median was 0.8 too, but that range was 0.5 to 1.6, and it predicted the changes between one laboratory's films no better than assuming none. In–Zn and In–Ga–Zn oxides read 0.45 to 0.75, and no oxide of Hf or Zr could be checked. Other temperatures are nearly unchecked, and the cold values can be much lower still, as Si₃N₄'s was at 100 K.", "at_300_k_w_per_m_k": 0.844, "along_x_y_and_z_at_300_k_w_per_m_k": [0.844, 0.83, 0.857], "by_temperature_w_per_m_k": {"100 K": 0.392, "150 K": 0.563, "200 K": 0.688, "250 K": 0.778, "300 K": 0.844, "400 K": 0.928, "500 K": 0.977, "600 K": 1.01}}, "dielectric_response": {"method": "Perturbation theory in r²SCAN+rVV10 by our DFT code, on a shifted 2×2×2 mesh, with the ions' part from the harmonic modes at Γ. One soft mode can dominate that part in a cell.", "known_error": "These weren't themselves checked against measurements. In 356 oxide cells both constants were a median 2% above those of a method in VASP, whose static constant erred by about 25% against measured oxides. That one was 1.6 to 1.8 times too high for five of nine films with much La or Zr, and only 0.4 to 0.6 of the four highest measured constants, those of Nb₂O₅, SrTa₂O₆, LaLuO₃ and a bismuth borate.", "electronic_dielectric_constant": 3.26, "static_dielectric_constant": 13.2, "mean_born_charges_e": {"Al": 2.66, "La": 3.92, "O": -2.05}}, "run_times": ["r²SCAN+rVV10 relaxation, perturbation theory with a field and Allen–Feldman sums in our DFT code (100 atoms): 451 s on 16 vCPUs (AMD EPYC)."]}